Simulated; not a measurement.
{"formula": "Sr2B5O9(OH)·H2O", "space_group": "P1", "property": "surface energy and band edges", "of": {"face": "(1 0 0)", "terminations": ["BO2, with O at 0.13 Å beneath it as cut", "O, with O at 0.24 Å and Sr2O2 at 0.77 Å beneath it as cut"]}, "method": {"name": "r²SCAN on a slab", "program": "dft"}, "notes": ["The cut breaks 10.8 Sr–O (2.51 to 2.96 Å) and 2.7 B–O (1.47 to 1.50 Å) bonds per nm², besides 1.4 H···O (2.29 Å) hydrogen bonds, for the two new faces together.", "The slab's two sides differ, so its energy and stress are their means, and any pair of numbers is in the order of the terminations.", "The slab is bare and stoichiometric. A learned potential (PET-OMat) chose its cut.", "The remaining notes are on the crystal's structure and ground state.", "The gap in r²SCAN is typically 20 to 30% too narrow, by our tests."], "caution": "Some of these results are doubtful; see the notes after them.", "values": {"mean_surface_energy_J_per_m2": null, "ionisation_energy_eV": null, "electron_affinity_eV": null}, "structure": {"cell": {"a": 6.495, "b": 6.512, "c": 11.329, "alpha": 88.33, "beta": 86.12, "gamma": 61.37}, "sites": [["Sr", "1a", 0, 0, 0], ["Sr", "1a", 0.0033, 0.813, 0.4759], ["Sr", "1a", 0.4132, 0.9532, 0.6879], ["Sr", "1a", 0.4126, 0.4544, 0.1946], ["H", "1a", 0.925, 0.6468, 0.7259], ["H", "1a", 0.9633, 0.2597, 0.2273], ["H", "1a", 0.8685, 0.2076, 0.7617], ["H", "1a", 0.8976, 0.7481, 0.2353], ["H", "1a", 0.9232, 0.9395, 0.7349], ["H", "1a", 0.9198, 1.0316, 0.233], ["B", "1a", 0.3119, 0.3432, 0.9563], ["B", "1a", 0.353, 0.1617, 0.4163], ["B", "1a", 0.4028, 0.4138, 0.7477], ["B", "1a", 0.4158, 0.9181, 0.2393], ["B", "1a", 0.4949, 0.6029, 0.9089], ["B", "1a", 0.493, 0.4109, 0.5218], ["B", "1a", 0.5301, 0.9153, 0.0144], ["B", "1a", 0.5754, 0.7247, 0.4329], ["B", "1a", 0.8715, 0.5236, 0.9949], ["B", "1a", 0.9055, 0.3313, 0.4746], ["O", "1a", 0.0163, 0.7919, 0.2487], ["O", "1a", 0.0963, 0.3571, 0.0148], ["O", "1a", 0.1381, 0.1691, 0.4789], ["O", "1a", 0.3097, 0.3139, 0.8276], ["O", "1a", 0.3185, 0.5623, 0.9772], ["O", "1a", 0.3363, 0.1367, 0.2852], ["O", "1a", 0.3727, 0.372, 0.4266], ["O", "1a", 0.3987, 0.3584, 0.6333], ["O", "1a", 0.4004, 0.881, 0.1228], ["O", "1a", 0.4413, 0.8475, 0.9156], ["O", "1a", 0.441, 0.6571, 0.5192], ["O", "1a", 0.497, 0.5499, 0.7811], ["O", "1a", 0.5033, 0.7252, 0.3109], ["O", "1a", 0.5109, 0.1457, 0.0079], ["O", "1a", 0.5511, 0.9525, 0.4603], ["O", "1a", 0.7306, 0.4449, 0.9512], ["O", "1a", 0.7499, 0.2541, 0.5118], ["O", "1a", 0.7867, 0.7529, 0.0234], ["O", "1a", 0.8305, 0.5535, 0.4344], ["O", "1a", 0.8507, 0.2111, 0.2076], ["O", "1a", 0.8512, 0.7934, 0.6846], ["O", "1a", 0.9887, 0.0471, 0.7706]], "relaxed_in": "r²SCAN", "starting_structure": "a measured one from the Crystallography Open Database", "slab": {"atoms": 126, "thickness_A": 17.1, "surface_cell": {"a": 6.51, "b": 11.33, "gamma": 88.3}}}, "ground_state": {"method": "r²SCAN", "program": "dft", "energy_above_hull_meV_per_atom": 0, "magnetic_order": "none"}, "notes_on_the_results": {"notes": ["As cut, the slab has an electric field inside, from a polar cut or from charge that passes between its sides, and it wasn't relaxed. Another termination of this face needn't have one. Such a field tilts a slab's levels, and makes its energy depend on its thickness. So its figures are unreliable, and none is given as a value."], "on_the_method": {"known_error": "None applies, since it gives no value."}}, "run_times": {"this_property": ["The learned potential PET-OMat, first guess at the structure, which DFT may not use (42 atoms): 25 s on 4 vCPUs (AMD EPYC).", "The learned potential PET-OMat, screening and relaxations of candidate slabs, 7 runs: from 3.5 min (at most 128 atoms, 1 face) to 22 min (at most 128 atoms, 13 faces) on 16 vCPUs (AMD EPYC), summing to 59 min.", "r²SCAN single point, 30 runs: from 15 s (42 atoms, 40 k-points) to 13 min (210 atoms, 45 k-points, cell with vacuum) on 16 vCPUs, summing to 90 min.", "r²SCAN single point with band energies, 2 runs (42 atoms, bands at 1 k-point): 11 s (24 k-points) and 11 s (18 k-points) on 16 vCPUs (AMD EPYC).", "HSE06 single point with band energies (42 atoms, 18 k-points, bands at 2 k-points): 41 s on 16 vCPUs (Intel Xeon).", "Together these used 40 vCPU-hours.", "These runs were for 10 cuts of its faces together."]}}